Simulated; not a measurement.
{"formula": "La6AuZn2", "space_group": "Fmmm", "property": "a calculation that gave no result", "of": {"calculation": "magnetocrystalline anisotropy", "settings": {"functional": "r2SCAN", "self-consistent": false}}, "method": {"name": "magnetocrystalline anisotropy, for the crystal as relaxed in r²SCAN", "program": "dft"}, "notes": ["The remaining notes are on the crystal's structure and ground state.", "r²SCAN can give a metal moments that are too large, or that the real one lacks, and can choose the wrong order."], "caution": "The crystal's structure or ground state is in some doubt; see the notes after the results.", "structure": {"cell": {"a": 5.408, "b": 12.645, "c": 16.215}, "sites": [["La", "8h", 0, 0.3609, 0], ["La", "16m", 0, 0.1422, 0.1653], ["Au", "4a", 0, 0, 0], ["Zn", "8i", 0, 0, 0.328]], "relaxed_in": "r²SCAN", "starting_structure": "a calculated one from the Alexandria database"}, "ground_state": {"method": "r²SCAN", "program": "dft", "energy_above_hull_meV_per_atom": 28, "magnetic_order": "ferromagnetic", "kind_of_order_is_decided_in_this_method": false}, "notes_on_the_results": {"notes": ["The anisotropy is not settled, since the spins' response to spin–orbit coupling could not be solved.", "The remaining notes are on the crystal's structure and ground state.", "The magnetic order is undecided, since the lowest states are too close to rank with confidence."]}, "run_times": {"this_calculation": ["r²SCAN single point with force-theorem magnetic anisotropy, stopped by an error (9 atoms, 192 k-points, spin-polarised): 56 s on 16 vCPUs (AMD EPYC)."]}}